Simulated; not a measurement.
{"formula": "Na3Nd2HoSe6", "space_group": "C2/m", "property": "refractive index and optical absorption", "method": {"name": "r²SCAN+rVV10 by independent particles, moved to HSE06's gap, without excitons, local fields, phonons or spin–orbit coupling", "program": "our DFT code", "known_error": "We have no test with 4f electrons held in the core, and in our tests on 54 other crystals with direct gaps over 1.2 eV, it missed the refractive index measured below the gap by 3% on average."}, "notes": ["The 4f electrons of Nd and Ho are held in the core, so every transition from or to them is missing, and the real crystal can absorb light below these onsets.", "The onsets share the error of HSE06's gap. In our tests on six semiconductors with 4f electrons in the core, HSE06's gap was narrower than the measured one, mostly an edge of absorption, by 0.35 eV on average and by up to 0.6.", "Coordinates of k are in the reciprocal axes of the conventional cell.", "The remaining notes are on the crystal's structure and ground state.", "Nd and Ho are calculated as trivalent, with their 4f electrons held in the core, so those moments and levels are left out. Their PAW files are pslibrary's, regenerated with an added f projector that was set by agreement with VASP.", "The gap in r²SCAN+rVV10 is usually too narrow, but the 4f levels that are left out, above all Pr's and Tb's, can really lie inside a wide gap, and make the real one narrower still."], "caution": "Some of these results are doubtful; see the notes after them.", "values": {"refractive_index_at_long_wavelengths": 2.39, "electronic_permittivity": 5.69, "refractive_index_at_589_nm": 2.56, "refractive_index_at_589_nm_by_polarisation": {"perpendicular to the ab plane": 2.43, "along b": 2.62, "along a": 2.62}, "birefringence_at_long_wavelengths": 0.138, "birefringence_at_589_nm": 0.188, "abbe_number": null, "onset_of_direct_absorption_at_1_per_μm_eV": 3.36, "onset_above_band_gap_eV": 0.81, "onset_of_direct_absorption_at_10_per_μm_eV": 3.44, "direct_absorption_at_589_nm_per_μm": 0, "efficiency_of_an_ideal_solar_cell_0.5_μm_thick_by_direct_absorption_percent": 1.6}, "structure": {"cell": {"a": 7.264, "b": 12.582, "c": 7.29, "beta": 109.43}, "sites": [["Na", "2a", 0, 0, 0], ["Na", "4g", 0, 0.332, 0], ["Nd", "4h", 0, 0.1664, 0.5], ["Ho", "2d", 0, 0.5, 0.5], ["Se", "4i", 0.2553, 0, 0.7369], ["Se", "8j", 0.2411, 0.338, 0.7376]], "relaxed_in": "r²SCAN+rVV10", "starting_structure": "a calculated one from the Alexandria database"}, "ground_state": {"method": "r²SCAN+rVV10", "program": "our DFT code", "energy_above_hull_meV_per_atom": 4, "magnetic_order_without_4f_moments": "none"}, "notes_on_the_results": {"notes": ["Every transition is moved up by 0.49 eV, which makes the least direct gap 2.96 eV, as in HSE06. The band gap in HSE06 is 2.55 eV, and without phonons nothing is absorbed between the two.", "The transition across r²SCAN+rVV10's least direct gap, at the zone-boundary point k = (0.5, 0.5, −0.5), is forbidden or nearly so: its Kane energy 2|p|²/m is under 0.01 eV. The first transition at that point whose mean Kane energy is 1 eV or more lies 0.46 eV higher.", "Direct absorption that is under 1 per μm, but can still matter in a thick piece, begins at the least direct gap of 2.96 eV.", "The polarisations' onsets lie close together: their spread, from where one reaches 1 per μm to where all do, is 0.02 eV.", "Up to 10 eV, the mean ε₂, smoothed by 0.1 eV, has peaks of 10 at 3.9 eV and 10 at 6.4 eV.", "The mean index rises by 0.1570 from 656 to 486 nm, for an Abbe number of 9.9, which doesn't count, since with phonons the crystal would absorb some of that light across its indirect gap.", "Sunlight (AM1.5G) offers 5.6 mA/cm² above the band gap of 2.55 eV, of which a film 500 nm thick on a mirror, with no reflection at its front, absorbs 0.8 by direct transitions. With only the radiative loss of a perfect absorber with that gap, a film's efficiency would be 1.6%. With so indirect a gap a real film also absorbs with a phonon's help, as silicon does, and could be far more efficient."]}, "run_times": {"this_property": ["Our DFT code, HSE06 single point with band energies (12 atoms, 36 k-points, bands at 4 k-points): 3.2 min on 16 vCPUs (Intel Xeon).", "Our DFT code, r²SCAN+rVV10 single point with independent-particle optics (12 atoms, 4×4×4 k-mesh, 150 bands, k·p interpolation between the k-points): 3.0 min on 4 vCPUs (Intel Xeon).", "Our DFT code, r²SCAN+rVV10 single point with independent-particle optics (12 atoms, 4×4×4 k-mesh, 1 k-point for the optics, 37 empty bands): 59 s on 4 vCPUs (Intel Xeon).", "Together these used 68 vCPU-minutes."]}}